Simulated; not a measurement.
{"formula": "AmCl5", "space_group": "P-1", "property": "effective masses", "method": {"name": "r²SCAN+rVV10 without spin–orbit coupling or phonons, as the bare bands' conductivity masses, averaged over each edge's carriers at 300 K", "program": "The DFT code and BoltzTraP2 26.3.1", "known_error": "We have no test on magnets or on f bands, whose masses depend strongly on the functional."}, "notes": ["A carrier's mass is the harmonic mean over directions.", "The distance to the next band is the least at one k-point, among the states within 0.1 eV of the edge.", "A density-of-states mass is that of one band with both spins which would hold as many carriers.", "The moments are held in their order, which a real crystal may have lost at 300 K. Another order, even of nearly the same energy, can halve or double a heavy mass.", "Values are capped at 50 mₑ. A heavier mass is only rough, and the interpolation's noise can make it far too light.", "In reality an actinide's 5f bands are much changed by spin–orbit coupling and by correlation, which are left out, so the figures for any edge that is made of them are only a rough guide.", "Coordinates of k are in the reciprocal axes of the conventional cell.", "The remaining notes are on the crystal's structure and ground state.", "Nearly all the compounds of Am from which the hull is built are copies of like elements' compounds, so a missing competing phase is likelier than usual.", "A partly filled 5f shell has several states in r²SCAN, and a calculation can end in one that is up to 0.1 eV per atom above the lowest, with another gap and another ranking of the magnetic orders. In our tests against measurement, r²SCAN bound trivalent americium too weakly, by about 0.8 eV for each Am atom, and tetravalent by 0.4. So it can make americium divalent where it really isn't.", "r²SCAN puts the filled 5f levels of americium too high and the empty ones too low, so the real gap may be much wider than r²SCAN's, as it was by 1.5 to 2 eV in our tests of three dioxides.", "The ground state's two gaps alone don't show whether spin–orbit coupling has inverted the bands.", "With spin–orbit coupling a gap in r²SCAN+rVV10 is usually too narrow, unless the bands are inverted, so it needn't be nearer the real one than the gap without.", "r²SCAN+rVV10 can choose the wrong magnetic order, or give one to a crystal that really has none."], "caution": "Some of these results are doubtful; see the notes after them.", "structure": {"cell": {"a": 4.405, "b": 5.453, "c": 6.872, "alpha": 103.03, "beta": 87.44, "gamma": 94.54}, "sites": [["Am", "1a", 0, 0, 0], ["Cl", "1c", 0, 0.5, 0], ["Cl", "2i", 0.1384, 0.3569, 0.4449], ["Cl", "2i", 0.5127, 1.0338, 0.7622]], "relaxed_in": "r²SCAN+rVV10", "starting_structure": "a guess, made by putting other elements into another crystal's structure, with its cell estimated from like compounds, by learned potentials and a fit to DFT's volumes"}, "values": {"electron_mass_mₑ": 3.0, "electron_masses_by_direction_mₑ": {"at 23° from [011]": 1.9, "at 10° from [01−1]": 3.8, "at 12° from the normal to the bc plane": 4.7}, "electron_density_of_states_mass_mₑ": 1.8, "effective_density_of_conduction_states_at_300_K_per_cm3": 6.1e+19, "conduction_bottom_at": "zone-boundary point k = (0.5, −0.5, 0.5)", "distance_to_the_next_conduction_band_of_its_spin_eV": 1.81, "distance_to_the_conduction_bottom_of_the_other_spin_eV": 1.78, "hole_mass_mₑ": 2.2, "hole_masses_by_direction_mₑ": {"at 7° from b": 1.1, "at 2° from a": 2.3, "normal to the ab plane": "over 50"}, "hole_density_of_states_mass_mₑ": 2.2, "effective_density_of_valence_states_at_300_K_per_cm3": 8.3e+19, "valence_top_at": "Γ", "distance_to_the_next_valence_band_of_its_spin_eV": 0.06, "distance_to_the_valence_top_of_the_other_spin_eV": 0.91}, "ground_state": {"method": "r²SCAN+rVV10", "program": "dft", "energy_above_hull_meV_per_atom": 70, "magnetic_order": "ferromagnetic", "kind_of_order_is_decided_in_this_method": false}, "notes_on_the_results": {"notes": ["Spin–orbit coupling, which is left out, takes much of r²SCAN+rVV10's gap, so the real masses may be far from these, and even several times lighter.", "Holes, whose edge lies at Γ: 1.07 mₑ at 7° from b, 2.30 at 2° from a and 68 normal to the ab plane, with a harmonic mean of 2.17. Their density-of-states mass, that of one band with both spins which would hold as many carriers as all their valleys do, is 2.21 mₑ. At the edge's own wavevector, the next band of its spin lies 0.16 eV lower. Among the states within 0.1 eV of the edge, that vertical distance falls to about 0.06 eV. The other spin's edge lies about 0.91 eV lower.", "HSE06 puts the valence top at zone-boundary point k = (0, 0, 0.5), so the holes' masses may differ from these.", "The gap of these bands, 0.31 eV, is well under HSE06's, 2.47, so their edges may be other states than the real ones, or have other shapes.", "The remaining notes are on the crystal's structure and ground state.", "The crystal's relaxation moved far from the starting structure.", "The crystal's strongest bonds, judged by their lengths, formed layers before its relaxation, and now form a three-dimensional network.", "The ground state's moments on americium are the spins alone, without the orbital moments that spin–orbit coupling brings. The real moments on americium, and their order, may be quite different, or they may vanish.", "The magnetic order is undecided, since the lowest states are too close to rank with confidence.", "The gap depends on the order: in r²SCAN+rVV10 and on the same k-points, another state, with opposed spins and no net moment, has a gap that is 0.08 eV wider."]}, "run_times": {"this_property": ["r²SCAN+rVV10 single point with band energies, 5 runs (6 atoms, 280 k-points, spin-polarised): from 25 s (bands at 304 k-points) to 39 s (bands at 269 k-points) on 16 vCPUs (AMD EPYC), summing to 2.5 min.", "BoltzTraP2, band interpolation and Boltzmann transport (6 atoms, 4 bands, 715 irreducible k-points): 14 s on 4 vCPUs (AMD EPYC).", "Together these used 41 vCPU-minutes."]}}